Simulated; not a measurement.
{"formula": "Cu2ZnGeTe4", "space_group": "I-42m", "property": "shifts of the vibrations at Γ with pressure", "method": {"name": "harmonic modes at Γ, from force constants by displacements in r²SCAN+rVV10, in cells with 2% less and more volume, with the shape and atoms relaxed", "program": "The DFT code, with our own scripts for the modes and their slopes", "known_error": "In our only test on a metal, Sb, the slope was nearly twice the measured one, while in 14 insulators without moments, half of 62 measured slopes, all under 10 cm⁻¹ per GPa, were met within 0.4."}, "notes": ["A Grüneisen parameter is −d ln ν/d ln V, and a slope is that times the frequency over the bulk modulus, both at zero pressure and 0 K.", "In our tests, two codes' Grüneisen parameters differed by up to 0.15 for lines above 170 cm⁻¹, and mostly by up to 0.4 for those from 90 to 150, and none under 90 was compared. For a line near 90 cm⁻¹ that pressure softens fast, they were −5.9 and −4.4.", "In our tests on 20 non-magnetic metals in r²SCAN, 1.5 times the k-points along each axis changed the highest line's Grüneisen parameter by 3% or less in 18, and by 10 and 14% in the other two.", "The k-points can move a metal's low modes far: in our tests a denser mesh raised one by half in one metal, and made a large imaginary one real in another.", "The values leave out spin–orbit coupling.", "The remaining notes are on the crystal's structure and ground state.", "r²SCAN+rVV10 puts Cu's and Ag's filled d levels too high, so such a compound's gap is typically 0.6 to 1.1 eV too narrow, and can close."], "caution": "Some of these results are doubtful; see the notes after them.", "structure": {"cell": {"a": 5.994, "c": 11.917}, "sites": [["Cu", "4d", 0, 0.5, 0.25], ["Zn", "2a", 0, 0, 0], ["Ge", "2b", 0, 0, 0.5], ["Te", "8i", 0.2487, 0.2487, 0.3674]], "relaxed_in": "r²SCAN+rVV10", "starting_structure": "a calculated one from the Materials Project"}, "values": {"highest_mode_slope_cm-1_per_GPa": 5.0, "highest_mode_gruneisen_parameter": 1.25, "least_gruneisen_parameter_of_modes_from_50_cm-1": -1.8, "modes": [{"frequency_cm-1": 53, "symmetry": "E", "allowed_in": "Raman and infrared", "gruneisen_parameter": -1.8, "slope_cm-1_per_GPa": -1.7, "kinetic_energy_and_motion": "Te 56%, Cu 22%, Zn 15%"}, {"frequency_cm-1": 70, "symmetry": "B1", "allowed_in": "Raman", "gruneisen_parameter": 0.1, "slope_cm-1_per_GPa": 0.2, "kinetic_energy_and_motion": "Cu 57%, Te 43%"}, {"frequency_cm-1": 79, "symmetry": "E", "allowed_in": "Raman and infrared", "gruneisen_parameter": -0.2, "slope_cm-1_per_GPa": -0.3, "kinetic_energy_and_motion": "Te 62%, Cu 20%"}, {"frequency_cm-1": 79, "symmetry": "B2", "allowed_in": "Raman and infrared", "gruneisen_parameter": 0.1, "slope_cm-1_per_GPa": 0.1, "kinetic_energy_and_motion": "Te 52%, Zn 30%, Ge 18%"}, {"frequency_cm-1": 130, "symmetry": "A1", "allowed_in": "Raman", "gruneisen_parameter": 1.6, "slope_cm-1_per_GPa": 3.5, "kinetic_energy_and_motion": "Te 100%"}, {"frequency_cm-1": 142, "symmetry": "A2", "allowed_in": "neither Raman nor infrared", "gruneisen_parameter": 1.6, "slope_cm-1_per_GPa": 4.0, "kinetic_energy_and_motion": "Te 100%"}, {"frequency_cm-1": 148, "symmetry": "A1", "allowed_in": "Raman", "gruneisen_parameter": 1.5, "slope_cm-1_per_GPa": 3.9, "kinetic_energy_and_motion": "Te 100%"}, {"frequency_cm-1": 153, "symmetry": "E", "allowed_in": "Raman and infrared", "gruneisen_parameter": 2.0, "slope_cm-1_per_GPa": 5.4, "kinetic_energy_and_motion": "Cu 47%, Zn 43%"}, {"frequency_cm-1": 154, "symmetry": "B2", "allowed_in": "Raman and infrared", "gruneisen_parameter": 2.1, "slope_cm-1_per_GPa": 5.6, "kinetic_energy_and_motion": "Cu 82%; stretches Cu–Te"}, {"frequency_cm-1": 175, "symmetry": "E", "allowed_in": "Raman and infrared", "gruneisen_parameter": 2.37, "slope_cm-1_per_GPa": 7.2, "kinetic_energy_and_motion": "Te 40%, Cu 34%, Zn 26%; stretches Cu–Te"}, {"frequency_cm-1": 184, "symmetry": "E", "allowed_in": "Raman and infrared", "gruneisen_parameter": 2.33, "slope_cm-1_per_GPa": 7.5, "kinetic_energy_and_motion": "Cu 61%, Te 39%; stretches Cu–Te"}, {"frequency_cm-1": 186, "symmetry": "B2", "allowed_in": "Raman and infrared", "gruneisen_parameter": 2.06, "slope_cm-1_per_GPa": 6.7, "kinetic_energy_and_motion": "Zn 49%, Te 47%"}, {"frequency_cm-1": 186, "symmetry": "B1", "allowed_in": "Raman", "gruneisen_parameter": 2.2, "slope_cm-1_per_GPa": 7.2, "kinetic_energy_and_motion": "Te 57%, Cu 43%; stretches Cu–Te"}, {"frequency_cm-1": 208, "symmetry": "E", "allowed_in": "Raman and infrared", "gruneisen_parameter": 1.42, "slope_cm-1_per_GPa": 5.2, "kinetic_energy_and_motion": "Ge 71%, Te 29%; stretches Ge–Te"}, {"frequency_cm-1": 227, "symmetry": "B2", "allowed_in": "Raman and infrared", "gruneisen_parameter": 1.25, "slope_cm-1_per_GPa": 5.0, "kinetic_energy_and_motion": "Ge 69%, Te 23%; stretches Ge–Te"}], "bulk_modulus_GPa": 57, "percent_change_of_axes_for_1_percent_of_volume": {"a": 0.34, "c": 0.32}}, "ground_state": {"method": "r²SCAN+rVV10", "program": "dft", "energy_above_hull_meV_per_atom": 14, "magnetic_order": "none"}, "notes_on_the_results": {"notes": ["If it's really a metal, free electrons largely hide the infrared lines.", "A separate calculation of its harmonic spectrum, by frozen waves, found no imaginary mode at its own wavevectors."]}, "run_times": {"this_property": ["r²SCAN+rVV10 relaxation in a fixed cell, 5 runs (8 atoms, 432 k-points): from 13 s (1 step) to 17 s (3 steps) on 16 vCPUs (AMD EPYC), summing to 77 s.", "r²SCAN+rVV10 finite-difference Γ-point phonons with their ground state, 3 runs (8 atoms, 432 k-points): 6.1 to 6.7 min each on 16 vCPUs (AMD EPYC), summing to 19 min.", "Together these used 5.4 vCPU-hours."]}}